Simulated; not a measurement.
{"formula": "Mg4CuAu3", "space_group": "R-3m", "property": "electric field gradients and quadrupole couplings", "method": {"name": "r²SCAN", "program": "dft", "known_error": "In our tests on 74 crystals, 83 quadrupole couplings of various elements lay typically 10% from the measured ones, and within 25% four times in five, though small ones can be far off."}, "notes": ["Spin–orbit coupling is left out, which can move the gradients at and beside Au. In our tests it moved some heavy elements' by next to nothing, and Bi's in Bi₂Se₃ by over half."], "caution": "Some of these results are doubtful; see the notes after them.", "values": {"sites": null}, "structure": {"cell": {"a": 4.571, "c": 22.484}, "sites": [["Mg", "6c", 0, 0, 0.1244], ["Mg", "6c", 0, 0, 0.3748], ["Cu", "3a", 0, 0, 0], ["Au", "3b", 0, 0, 0.5], ["Au", "6c", 0, 0, 0.2537]], "relaxed_in": "r²SCAN", "starting_structure": "a calculated one from the Alexandria database"}, "ground_state": {"method": "r²SCAN", "program": "dft", "energy_above_hull_meV_per_atom": 22, "magnetic_order": "none"}, "notes_on_the_results": {"notes": ["The gradients are for atoms at rest. Vzz is the tensor's principal value of largest size, in 10²¹ V/m², and η its asymmetry. C_Q is the size of eQVzz/h, for ¹⁹⁷Au, which has spin 3/2 and Q = +547 mb (Stone, IAEA, INDC(NDS)-0833, 2021). A site's number counts its element's sites in the structure's order. None is given as a value, since a gradient at Au didn't settle.", "The gradient at Au1 didn't settle, since its Vzz of about +0.37 changes by 0.19 on a coarser mesh of k-points.", "The gradient at Au2 didn't settle, since its Vzz of about +0.32 changes by 0.10 on a coarser mesh of k-points.", "Vzz at other sites: Mg1 +0.26, Mg2 −0.23, Cu +0.01.", "At another element's site that isn't called unsure, a coarser mesh of k-points may change the gradient by up to a quarter, or by 0.04 × 10²¹ V/m² where it is small."]}, "run_times": {"this_property": ["r²SCAN single point with electric field gradients (8 atoms, 2,916 k-points, 800 eV cutoff): 27 s on 16 vCPUs (AMD EPYC).", "r²SCAN single point with electric field gradients (8 atoms, 1,372 k-points, 800 eV cutoff): 56 s on 4 vCPUs (AMD EPYC).", "Together these used 11 vCPU-minutes."]}}